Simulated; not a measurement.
{"formula": "ZrTiF6", "space_group": "R-3m", "property": "relaxed structure and formation energy", "method": {"name": "r²SCAN+U (U = 1.4 eV on Ti)", "program": "dft", "known_error": "On oxides and halides with a U in our tests, it missed measured formation enthalpies by 0.03 eV per atom and volumes by 1% on average. Its competing phases and elements may have used any of our builds. Put on one zero, their energies agreed within 0.13 meV per atom in nine of ten, but about one magnetic run in fifty ended in another state."}, "notes": ["A learned potential took the relaxation's first steps, and DFT finished it. No distortion of lower symmetry was looked for, except any that an order of spins or orbitals brings, so the crystal may be unstable against one.", "The hull is built from a list of measured and predicted phases of these elements, in the same method. Most of those were relaxed by a learned potential and then loosely by DFT, which in a few left the potential's cell as it was.", "The energies of the metals with a U, and of O₂, F₂ and Cl₂, each have a shift that is fitted to measured formation enthalpies.", "In our tests on fluorides of Cr and Co, the method favoured the metal's higher valence by about 0.2 eV per metal atom, which bears on the energy above the hull.", "The formation energy is relative to ω-Zr (not its usual form), Ti's fitted energy and F₂'s fitted energy.", "Our list of phases has no other structure of this formula, so none was compared.", "Its gap is called direct or indirect in the zone of the magnetic cell, which is twice as large as the crystal's primitive cell and folds its bands.", "In our tests on five chlorides and bromides, the gap in r²SCAN with a U was up to 1.5 eV too narrow. We have tested no fluoride, whose gap may be several eV too narrow.", "r²SCAN+U can choose the wrong magnetic order, or give one to a crystal that really has none.", "With a U, an order of the d orbitals can distort a crystal far more than it really does."], "caution": "Some of these results are doubtful; see the notes after them.", "values": {"formation_energy_eV_per_atom": -3.769, "energy_above_hull_meV_per_atom": 34, "band_gap_eV": 1.32, "gap_is_direct": false, "least_direct_gap_eV": 1.52, "density_g_per_cm3": 2.98, "volume_Å3_per_atom": 17.63, "magnetic_order": "antiferromagnetic", "kind_of_order_is_decided_in_this_method": true, "net_moment_μB_per_formula_unit": 0.0, "dimensions_of_bonding": 3, "is_polar": false, "nearest_neighbours_Å": {"Zr–F": 2.02, "Ti–F": 2.11}, "neighbours": {"Zr": "6 F at 2.02 Å [ZrF₆ octahedron]", "Ti": "6 F at 2.11 Å [TiF₆ octahedron]", "F": "1 Zr at 2.02 Å and 1 Ti at 2.11 Å (Zr–F–Ti 179°)"}, "lowest_mixture_of_other_formulas": [{"formula": "ZrF4", "space_group": "P2_1/c", "share_of_atoms": 0.625, "formation_energy_eV_per_atom": -4.062, "structure_is_from": "the Materials Project"}, {"formula": "TiF2", "space_group": "Fm-3m", "share_of_atoms": 0.375, "formation_energy_eV_per_atom": -3.371, "structure_is_from": "the Materials Project"}], "energy_above_that_mixture_meV_per_atom": 34}, "measured": ["Measured at an unlisted temperature, in space group Fm-3m: a = 8.210 Å (Schmidt et al., Zeitschrift für anorganische und allgemeine Chemie 627, 2344, 2001; COD 1532187). The relaxed volume is 2.0% larger. The relaxed crystal is less symmetric than the measured one: its cell's shape differs by strains of up to 0.8%, and its atoms are displaced by up to 0.01 Å.", "Measured on ZrTiF6 (Fm-3m): volume 17.29 Å³/atom (diffraction)."], "structure": {"cell": {"a": 5.866, "c": 14.2}, "sites": [["Zr", "3a", 0, 0, 0], ["Ti", "3b", 0, 0, 0.5], ["F", "18h", 0.1622, 0.8378, 0.082]], "relaxed_in": "r²SCAN+U (U = 1.4 eV on Ti)", "before_relaxation": {"source": "a measured one from the Crystallography Open Database", "space_group": "Fm-3m", "cell": {"a": 8.21}, "sites": [["Zr", "4a", 0, 0, 0], ["Ti", "4b", 0.5, 0.5, 0.5], ["F", "24e", 0.2432, 0, 0]]}}, "notes_on_the_results": {"notes": ["The crystal's structure is within 0.1 Å of space group Fm-3m.", "The crystal's relaxation began in space group Fm-3m with 8 atoms in the primitive cell, and didn't keep that symmetry.", "Through its 6 F, Zr shares corners with 6 Ti. Through its 6 F, Ti shares corners with 6 Zr.", "The relaxed crystal is itself among the listed phases, one from the Materials Project, and the Materials Project or the COD lists a sample in its space group.", "Occupations of the d shells' natural orbitals, out of 1 for each spin, with U = 1.4 eV on Ti: Ti, majority 0.96 × 2, 0.10 × 2, 0.04 and minority 0.09 × 2, 0.04, 0.03 × 2.", "The electrons with a U may settle in several states, and this is the lowest that a search found in this cell. The orbitals with a U have less symmetry than the starting structure, and the atoms were free to follow."]}, "run_times": {"relaxation_and_ground_state": ["r²SCAN+U single point (8 atoms, 4×4×4 k-mesh, spin-polarised): 8 s on 4 vCPUs (AMD EPYC).", "r²SCAN+U search for the lowest filling of the orbitals, 3 runs (spin-polarised, light settings): from 7 s (16 atoms, 8 k-points) to 29 s (8 atoms, 16 k-points) on 4 vCPUs, summing to 51 s.", "r²SCAN+U single point, 12 runs: from 5 s (8 atoms, 4×4×4 k-mesh, spin-polarised) to 18 s (16 atoms, 32 k-points, spin-polarised, light settings) on 4 vCPUs, summing to 1.9 min.", "r²SCAN+U relaxation, 3 runs (8 atoms, spin-polarised): from 10 s (4×4×4 k-mesh, 5 steps) to 14 s (5×5×5 k-mesh, 7 steps) on 4 vCPUs, summing to 37 s.", "r²SCAN+U relaxation, 3 runs (spin-polarised, 2 steps): from 7 s (8 atoms, 432 k-points) to 24 s (16 atoms, 216 k-points) on 16 vCPUs, summing to 46 s.", "r²SCAN+U single point with band energies, 2 runs (16 atoms, 216 k-points, spin-polarised): 25 s (bands at 97 k-points) and 41 s (bands at 40 k-points) on 16 vCPUs.", "Together these used 44 vCPU-minutes."]}}